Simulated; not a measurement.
{"molecule": "OsI4", "what": "How osmium tetraiodide ionises, takes up an electron and breaks into ions, in the gas", "formula": "I4Os", "about": "Each species is calculated as one molecule in vacuum, in its lowest form found. Molecules are chosen to fill series, and some have never been made.", "series": ["The ions of MI4, in the gas", "The ions of OsX4, in the gas", "The ions of OsIₙ, in the gas", "Ions by the loss of I from MI4, in the gas", "Ions by the loss of X from OsX4, in the gas", "Ions by the loss of I from OsIₙ, in the gas"], "method": {"program": "PySCF 2.15.1, with density fitting. Our own code converges most of its orbitals, by direct minimisation, moves the atoms, and does some of its sums in a faster order.", "structures": "Relaxed in ωB97X-D3(BJ) and def2-TZVP (def2-SVP on C and H past 12 atoms), with core potentials beyond Kr, and with diffuse s and p functions for an anion. Differences of its forces gave the harmonic vibrations. Hirshfeld's charges and spins rest on spherical, spin-restricted Hartree–Fock atoms in their ground configurations, with fractional fillings.", "search": "A neutral's shapes, conformers and spins were searched with the learned potential OrbMol-v2, and then with DFT. Each ion was relaxed in its likely spins, first in def2-SVP, from the neutral's structure, from forms that the potential proposed and, with up to 8 atoms, from stretched and bent ones. It's the lowest form that any start reached, even if its bonds changed. Other isomers weren't searched for, and may lie lower.", "energies": "Differences of single points on those structures, with all electrons and scalar relativity (X2C), in x2c-TZVPPall with diffuse s, p and d functions (on H, x2c-TZVPall with a diffuse s). Each electronic state is the lowest found in ωB97X-D3(BJ), and the other methods start from it. Open shells are unrestricted, and so is a singlet where that was found to lower it. The main method is ωB97M-V, whose VV10 term is added after convergence, and B2GP-PLYP is a double hybrid. Each species has the spin that is lowest in ωB97M-V, unless all three other functionals put another lower. PBE0, and r²SCAN more so, tend to spread a hole or an extra electron too widely, which makes such ions too stable. An anion counts only if it holds its electron, in ωB97M-V and at its own structure, since the energy of one that doesn't depends on the basis.", "CCSD(T)": "On BHandHLYP's determinant of the same state, in x2c-QZVPPall with diffuse s to f functions (on H, x2c-TZVPPall with diffuse s and p). The empty orbitals are cut to the natural ones with fillings over about 10⁻⁴, and MP2 adds the rest. The valence is correlated, with the outer core of groups 1 to 12 and the filled d shell of groups 13 and 14. It isn't extrapolated to a complete basis.", "shared_terms": "Every method's value includes the same spin–orbit shift, from two-component X2C with Boettger's screening, in a split-valence basis, with 30% exact and 70% non-collinear Slater exchange, whose spin part is scaled where a transition metal's spin would otherwise change. In tests that scaling itself lowered a state by up to 0.14 eV (2% of an ionisation energy), and which states had it isn't recorded. The shift can also miss much of a degenerate level's lowering, which matters most in small radicals of heavy metals. Adiabatic values and thresholds are for 0 K, with the same unscaled zero-point energies. Vertical ones have none. An affinity is positive where the anion lies below the neutral."}, "checks_against_measurements": ["On 24 measured vertical ionisation energies of transition metals' compounds (d⁰ and d¹⁰ halides and oxides, metallocenes and two carbonyls), ωB97M-V is off by a mean of 0.22 eV (2.3%), which passes the limit of 5% that was set beforehand, as do its trends. It had no case like this one, so this counts as unchecked.", "On 23 measured adiabatic ionisation energies of transition metals' compounds (small oxides, carbonyls, Cp compounds and three monofluorides), ωB97M-V is off by a mean of 0.22 eV (2.9%), which passes the limit of 5% that was set beforehand, as do its trends. It had no case like this one, so this counts as unchecked.", "On 36 measured adiabatic electron affinities of transition metals' compounds (mostly oxides and carbonyls, with only two halides), ωB97M-V is off by a mean of 0.20 eV (9.8%), which passes the limit of 12% that was set beforehand, as do its trends. It had no case like this one, so this counts as unchecked.", "On 14 measured vertical detachment energies (two thirds of them of metal halides' closed-shell anions), ωB97M-V is off by a mean of 0.13 eV (2.7%), but that is too few to judge. It gave no value for 1 more. Its mean signed error is -2.0%, and its largest is 0.22 eV. Its differences between related molecules are 17% off, and 5 of the 5 that are clearly not zero have the right sign. The other methods' mean errors are PBE0-D3(BJ) 11.1% on 14, r²SCAN-D4 15.0% on 14, B2GP-PLYP-D3(BJ) 5.4% on 14, CCSD(T) 1.2% on 14.", "On 16 measured thresholds of dissociative ionisation (of halomethanes, three hydrides and three carbonyls), ωB97M-V is off by a mean of 0.25 eV (2.1%), which passes the limit of 3% that was set beforehand, as do its trends. It had no case like this one, so this counts as unchecked.", "Vertical affinities and the other thresholds have no check of their own."], "check_of_the_search": "120 of these molecules, of up to 25 atoms, were drawn at random and calculated again from other starts, with twice the search. Of 63 main-group ones, 59 kept their ionisation energies and adiabatic affinity within 0.05 eV (about 0.5% of an ionisation energy), and in 1 a value changed by over 0.2 eV or only one search found the ion. Of 57 with a transition metal, 54 kept their ionisation energies and adiabatic affinity within 0.05 eV (about 0.5% of an ionisation energy), and in none a value changed by over 0.2 eV or only one search found the ion.", "check_in_a_second_code": "Psi4 1.11 repeated ωB97M-V's single points for 56 small molecules drawn at random, from its own first guess and with no search for the electronic state. Of 99 adiabatic ionisation energies and affinities, 88 agree within 0.02 eV (about 0.2% of an ionisation energy, or 1% of an affinity), and 9 differ by over 0.1 eV. In 8 of those Psi4's total energies are the higher, as they would be if it stopped in a higher state. The median difference is 0.3 meV. ", "doubts": ["ωB97X-D3(BJ)'s bonds from iodine to heavy atoms are often 1 to 2% shorter than PBE0-D3(BJ)'s, and probably too short and stiff. We estimate that this lowers every method's vertical affinity and detachment energy by about 0.05 eV for each iodine, and by up to 0.3 eV (10 to 17%) in SnI4.", "Some of these results are doubtful; see the notes after them."], "ionisation": {"vertical_ionisation_energy": {"eV": {"ωB97M-V": 8.24, "PBE0-D3(BJ)": 7.89, "r²SCAN-D4": 7.69, "B2GP-PLYP-D3(BJ)": 7.67, "CCSD(T)": 7.92}, "agreement": "They agree on its sign, and span 0.57 eV (7% of ωB97M-V's).", "of_which_eV": {"spin–orbit": 0.05}}, "adiabatic_ionisation_energy": {"eV": {"ωB97M-V": 8.3, "PBE0-D3(BJ)": 7.96, "r²SCAN-D4": 7.79, "B2GP-PLYP-D3(BJ)": 7.77, "CCSD(T)": 8.04}, "agreement": "They agree on its sign, and span 0.53 eV (6% of ωB97M-V's).", "of_which_eV": {"zero-point": 0.01, "spin–orbit": 0.09}}, "the_ion's_relaxation_from_the_neutral's_structure_in_ωB97M-V_eV": 0.01, "the_orbital_that_is_emptied_in_ωB97M-V": {"percent_on": {"Os 5d": 55, "I 5p": 44}, "rms_radius_Å": 2.2, "without_that_electron_it_is_a": "doublet"}}, "attachment": {"vertical_electron_affinity": {"eV": {"ωB97M-V": 2.88, "PBE0-D3(BJ)": 2.65, "r²SCAN-D4": 2.51, "B2GP-PLYP-D3(BJ)": 2.39, "CCSD(T)": 2.64}, "agreement": "They agree on its sign, and span 0.49 eV (17% of ωB97M-V's).", "of_which_eV": {"spin–orbit": 0.08}}, "adiabatic_electron_affinity": {"eV": {"ωB97M-V": 3.58, "PBE0-D3(BJ)": 3.21, "r²SCAN-D4": 3.04, "B2GP-PLYP-D3(BJ)": 2.83, "CCSD(T)": 3.27}, "agreement": "They agree on its sign, and span 0.75 eV (21% of ωB97M-V's).", "of_which_eV": {"zero-point": 0.01, "spin–orbit": -0.1}}, "anion's_vertical_detachment_energy": {"eV": {"ωB97M-V": 4.15, "PBE0-D3(BJ)": 3.75, "r²SCAN-D4": 3.61, "B2GP-PLYP-D3(BJ)": 3.76, "CCSD(T)": 3.91}, "agreement": "They agree on its sign, and span 0.54 eV (13% of ωB97M-V's).", "of_which_eV": {"spin–orbit": -0.06}}, "the_ion's_relaxation_from_the_neutral's_structure_in_ωB97M-V_eV": -0.87, "the_extra_electron's_orbital_in_the_relaxed_anion_in_ωB97M-V": {"percent_on": {"Os 5d": 80, "I 5p": 10, "Os 6s": 10}, "rms_radius_Å": 1.5, "without_that_electron_it_is_a": "quintet"}}, "breaking": {"a_threshold_is": "The least energy that an electron has to bring, for two parts at rest in their lowest forms. An ion can appear later than that, since no barrier or rate of breaking is calculated, and attachment happens only at the molecule's resonances, which aren't calculated either. A negative threshold means that the step gives out energy. To break a bond into neutrals or an ion pair, an electron usually has to excite the molecule first, which can take several eV more than the energy given. Only the breaks that are listed were calculated, and another, such as one within a ligand or the loss of H2 or HX, may need less.", "breaks": [{"parts": [{"species": "OsI3", "name": "osmium triiodide", "spins": {"OsI3": "quartet", "OsI3⁺": "triplet", "OsI3⁻": "quintet"}, "in_ωB97M-V_eV": {"adiabatic ionisation energy": 8.2, "adiabatic electron affinity": 3.4}}, {"species": "I", "name": "iodine atom", "spins": {"I": "doublet", "I⁺": "triplet", "I⁻": "singlet"}, "in_ωB97M-V_eV": {"adiabatic ionisation energy": 10.32, "adiabatic electron affinity": 2.92}}], "thresholds": [{"bond dissociation energy at 0 K": "OsI4 → OsI3 + I", "eV": {"ωB97M-V": 1.9, "PBE0-D3(BJ)": 2.25, "r²SCAN-D4": 2.31, "B2GP-PLYP-D3(BJ)": 2.64, "CCSD(T)": 2.09}, "agreement": "They agree on its sign, and span 0.74 eV (39% of ωB97M-V's).", "of_which_eV": {"zero-point": -0.02, "spin–orbit": -0.19}}, {"dissociative ionisation": "e⁻ + OsI4 → OsI3⁺ + I + 2 e⁻", "eV": {"ωB97M-V": 10.1, "PBE0-D3(BJ)": 10.16, "r²SCAN-D4": 10.05, "B2GP-PLYP-D3(BJ)": 10.29, "CCSD(T)": 9.97}, "agreement": "They agree on its sign, and span 0.32 eV (3% of ωB97M-V's).", "of_which_eV": {"zero-point": -0.01, "spin–orbit": -0.25}, "dissociation_energy_of_OsI4⁺_into_these_in_ωB97M-V_eV": 1.8}, {"dissociative ionisation": "e⁻ + OsI4 → OsI3 + I⁺ + 2 e⁻", "eV": {"ωB97M-V": 12.22, "PBE0-D3(BJ)": 12.62, "r²SCAN-D4": 12.69, "B2GP-PLYP-D3(BJ)": 12.91, "CCSD(T)": 12.34}, "agreement": "They agree on its sign, and span 0.69 eV (6% of ωB97M-V's).", "of_which_eV": {"zero-point": -0.02, "spin–orbit": -0.4}, "dissociation_energy_of_OsI4⁺_into_these_in_ωB97M-V_eV": 3.93}, {"dissociative attachment": "e⁻ + OsI4 → OsI3⁻ + I", "eV": {"ωB97M-V": -1.5, "PBE0-D3(BJ)": -0.85, "r²SCAN-D4": -0.63, "B2GP-PLYP-D3(BJ)": -0.36, "CCSD(T)": -1.13}, "agreement": "They agree on its sign, and span 1.14 eV (76% of ωB97M-V's).", "of_which_eV": {"zero-point": -0.03, "spin–orbit": -0.1}, "dissociation_energy_of_OsI4⁻_into_these_in_ωB97M-V_eV": 2.08}, {"dissociative attachment": "e⁻ + OsI4 → OsI3 + I⁻", "eV": {"ωB97M-V": -1.03, "PBE0-D3(BJ)": -0.71, "r²SCAN-D4": -0.7, "B2GP-PLYP-D3(BJ)": -0.27, "CCSD(T)": -0.85}, "agreement": "They agree on its sign, and span 0.76 eV (74% of ωB97M-V's).", "of_which_eV": {"zero-point": -0.02, "spin–orbit": 0.12}, "dissociation_energy_of_OsI4⁻_into_these_in_ωB97M-V_eV": 2.55}, {"ion pair": "e⁻ + OsI4 → OsI3⁺ + I⁻ + e⁻", "eV": {"ωB97M-V": 7.17, "PBE0-D3(BJ)": 7.19, "r²SCAN-D4": 7.05, "B2GP-PLYP-D3(BJ)": 7.38, "CCSD(T)": 7.03}, "agreement": "They agree on its sign, and span 0.35 eV (5% of ωB97M-V's).", "of_which_eV": {"zero-point": -0.01, "spin–orbit": 0.05}}]}], "notes": ["In ωB97M-V the lowest dissociative ionisation here is e⁻ + OsI4 → OsI3⁺ + I + 2 e⁻, at 10.10 eV. It's the lowest in the other methods too.", "In ωB97M-V the lowest dissociative attachment here is e⁻ + OsI4 → OsI3⁻ + I, at -1.50 eV. Another is lower in r²SCAN-D4."]}, "structures": [{"species": "OsI4", "spin": "singlet", "spins_relaxed": ["singlet", "triplet", "quintet"], "electronic_energies_of_other_low_spins_over_this_one_eV": {"quintet": {"ωB97M-V": 0.22, "PBE0-D3(BJ)": 0.18, "r²SCAN-D4": 0.2, "B2GP-PLYP-D3(BJ)": 0.48}, "triplet": {"ωB97M-V": 0.29, "PBE0-D3(BJ)": 0.29, "r²SCAN-D4": 0.33, "B2GP-PLYP-D3(BJ)": 0.42}}, "starts_relaxed": {"by the learned potential": 54, "by DFT": 15}, "in_ωB97X-D3(BJ)": {"parts": [{"part": "Os", "count": 1, "Hirshfeld_charge_e": 0.09}, {"part": "I", "count": 4, "distances_Å": {"Os–I": 2.484}, "Hirshfeld_charge_e": -0.02}], "angles_degrees": {"I–Os–I": [109, 110]}, "zero_point_energy_eV": 0.074, "harmonic_wavenumbers_cm⁻¹": "42 42 45 45 46 200 255 255 256", "atoms_Å": "Os 0.000 0.000 0.000; I -0.538 1.887 -1.524; I -1.161 0.331 2.171; I 2.454 -0.085 0.377; I -0.756 -2.133 -1.025"}}, {"species": "OsI4⁺", "spin": "doublet", "⟨S²⟩_in_ωB97M-V": 0.76, "spins_relaxed": ["doublet", "quartet"], "electronic_energies_of_other_low_spins_over_this_one_eV": {"quartet": {"ωB97M-V": 0.23, "PBE0-D3(BJ)": 0.2, "r²SCAN-D4": 0.2, "B2GP-PLYP-D3(BJ)": 0.37}}, "starts_relaxed": {"by the learned potential": 40, "by DFT": 16}, "in_ωB97X-D3(BJ)": {"parts": [{"part": "Os", "count": 1, "Hirshfeld_charge_e": 0.17, "Hirshfeld_spin": 0.55}, {"part": "I", "count": 4, "distances_Å": {"Os–I": 2.448}, "Hirshfeld_charge_e": 0.21, "Hirshfeld_spin": 0.11}], "angles_degrees": {"I–Os–I": [109, 110]}, "zero_point_energy_eV": 0.079, "harmonic_wavenumbers_cm⁻¹": "44 45 49 57 62 216 266 266 280", "atoms_Å": "Os 0.000 0.000 0.000; I -0.529 1.845 -1.519; I -1.140 0.346 2.138; I 2.417 -0.088 0.378; I -0.752 -2.104 -0.998"}}, {"species": "OsI4⁻", "spin": "quartet", "⟨S²⟩_in_ωB97M-V": 3.77, "spins_relaxed": ["doublet", "quartet", "sextet"], "electronic_energies_of_other_low_spins_over_this_one_eV": {"sextet": {"ωB97M-V": 0.2, "PBE0-D3(BJ)": 0.11, "r²SCAN-D4": 0.09, "B2GP-PLYP-D3(BJ)": 0.19}, "doublet": {"ωB97M-V": 0.29, "PBE0-D3(BJ)": 0.25, "r²SCAN-D4": 0.24, "B2GP-PLYP-D3(BJ)": 0.09}}, "starts_relaxed": {"by the learned potential": 60, "by DFT": 25}, "in_ωB97X-D3(BJ)": {"parts": [{"part": "Os", "count": 1, "Hirshfeld_charge_e": 0.04, "Hirshfeld_spin": 2.35}, {"part": "I", "count": 4, "distances_Å": {"Os–I": 2.595}, "Hirshfeld_charge_e": -0.26, "Hirshfeld_spin": 0.16}], "angles_degrees": {"I–Os–I": [91, 164]}, "zero_point_energy_eV": 0.064, "harmonic_wavenumbers_cm⁻¹": "12 62 69 72 72 150 172 210 212", "atoms_Å": "Os 0.000 0.000 0.000; I -2.348 -0.432 -1.018; I -0.562 -1.474 2.060; I 0.379 2.004 -1.605; I 2.530 -0.099 0.572"}}], "notes_on_the_results": {"doubts": ["ωB97M-V is 0.37 eV from CCSD(T) for e⁻ + OsI4 → OsI3⁻ + I, so the main value is unsure.", "CCSD(T) is unsure, since its triples move it by 0.67 eV for e⁻ + OsI4 → OsI3⁻ + I.", "The spin–orbit shift, which is only rough for a transition metal's ions, is 0.40 eV for e⁻ + OsI4 → OsI3 + I⁺ + 2 e⁻.", "In the reference determinant of B2GP-PLYP-D3(BJ), OsI4⁻ at the neutral's structure is a mixture of spins (⟨S²⟩ is 0.95, against 0.75 for a pure doublet), which makes B2GP-PLYP-D3(BJ) less sure.", "With the spin–orbit shift, which the relaxation lacks, the relaxed OsI4⁺ is 0.05 eV higher than at the neutral's structure, so it may not be the lowest form."]}, "run_times": ["search over shapes, conformers and spins, with the learned potential OrbMol-v2, 2 runs (4 to 5 atoms): 15 to 30 s each on 4 vCPUs (AMD EPYC).", "ωB97X-D3(BJ) relaxations of a neutral species, with its vibrations, and its single points in four functionals and with spin–orbit coupling, and its ions at that structure, its Hartree–Fock orbitals and its dipole in small fields, in PySCF (5 atoms): 3,894 s on 16 vCPUs (AMD EPYC).", "CCSD(T) in a quadruple-zeta basis, in PySCF, 12 runs (4 to 5 atoms): 576 to 5,757 s each on 16 vCPUs (AMD EPYC).", "search over the ions' shapes, conformers and spins, with the learned potential OrbMol-v2, 2 runs (4 to 5 atoms): 21 to 27 s each on 4 vCPUs (AMD EPYC).", "ωB97X-D3(BJ) relaxations of a cation, with its vibrations, and its single points in four functionals and with spin–orbit coupling, in PySCF (5 atoms): 2,387 s on 16 vCPUs (AMD EPYC).", "ωB97X-D3(BJ) relaxations of an anion, with its vibrations, and its single points in four functionals and with spin–orbit coupling, in PySCF (5 atoms): 4,052 s on 16 vCPUs (AMD EPYC).", "ωB97X-D3(BJ) relaxations of a neutral species, with its vibrations, and its single points in four functionals and with spin–orbit coupling, and its ions at that structure, its Hartree–Fock orbitals and its dipole in small fields, in PySCF (4 atoms): 2,692 s on 8 vCPUs (AMD EPYC).", "ωB97X-D3(BJ) relaxations of a cation, with its vibrations, and its single points in four functionals and with spin–orbit coupling, in PySCF (4 atoms): 2,194 s on 8 vCPUs (AMD EPYC).", "ωB97X-D3(BJ) relaxations of an anion, with its vibrations, and its single points in four functionals and with spin–orbit coupling, in PySCF (4 atoms): 3,145 s on 8 vCPUs (AMD EPYC).", "ωB97X-D3(BJ) relaxations of a neutral species, with its vibrations, and its single points in four functionals and with spin–orbit coupling, and its ions at that structure, its Hartree–Fock orbitals and its dipole in small fields, in PySCF (1 atoms): 43 s on 4 vCPUs (AMD EPYC).", "CCSD(T) in a quadruple-zeta basis, in PySCF, 3 runs (1 atoms): 11 to 45 s each on 4 vCPUs (AMD EPYC).", "ωB97X-D3(BJ) relaxations of a cation, with its vibrations, and its single points in four functionals and with spin–orbit coupling, in PySCF (1 atoms): 61 s on 4 vCPUs (AMD EPYC).", "ωB97X-D3(BJ) relaxations of an anion, with its vibrations, and its single points in four functionals and with spin–orbit coupling, in PySCF (1 atoms): 39 s on 4 vCPUs (AMD EPYC).", "a repeat of a neutral's Hartree–Fock orbitals, in PySCF (5 atoms): 18 s on 16 vCPUs (AMD EPYC)."]}